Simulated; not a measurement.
{"title": "On Co(0001) with an adatom, one Co atom takes 4 CO", "sort": "ligands on a metal's adatom", "process": "A model of a step in thermal atomic layer etching. Materials and reagents are varied systematically, so this pair needn't be a known or workable etch.", "surface": "Co(0001) with an adatom. The reacting atom is the added Co. It starts with 3 Co as neighbours.", "notation": "Each energy is that of its equation's right side less the left, so it's negative where energy is released. What isn't in square brackets is a gas.", "series": [{"series": "On metals with an adatom, a metal atom takes 4 CO", "what_changes": "the surface", "here": "Co(0001) with an adatom"}, {"series": "On Co(0001) with an adatom, one Co atom takes one CO after another", "what_changes": "their number", "here": 4}], "method": {"slab": "The slab was cut from the crystal at r²SCAN+rVV10's lattice, with 3 atomic layers, of which the lowest is held at the bulk's places. One further atom sits where the crystal would go on. For this record DFT relaxed all but the 25 held atoms of the slab's 76 (Co₇₆), in a periodic cell of 12.32 by 12.32 Å at 60° (1.31 nm²) that is 25 Å high.", "dft": "Plane-wave PAW DFT in our DFT code, with a cutoff of 570 eV (around which the plane waves fade out), a 3×3 mesh of k-points centred on Γ, Gaussian smearing of 0.1 eV and a dipole correction. Each gas is one molecule in a box, at the same cutoff. Structures were converged on r²SCAN+rVV10's own forces, to 0.03 eV/Å unless a doubt says otherwise, by our optimiser, in which a learned potential only chooses the next point. Each energy is then a single point with a search for lower electronic states, magnetic ones included. That search keeps the metal's magnetic order.", "search": "Each changed surface was searched with the potential PET-MAD-S 1.6, learned from r²SCAN without spin, with D3(BJ) added, in 144 relaxations from random starts, short hot dynamics and ligands placed anew. The lowest forms were then annealed and ranked again by a second learned potential, for further starts. Only forms in which every ligand is whole and bonded to the reacting atom, and no other metal atom has moved by over 1.6 Å, were counted. Each ligand also had to be no more than 0.3 Å further from the adatom than from the terrace. Molecules' shapes and spins were searched with the learned potential OrbMol-v2. DFT relaxed the lowest one or few of each, and its own lowest is given. A lower form may exist.", "crystal": "The bulk crystal is Co in the space group P6_3/mmc, relaxed in r²SCAN+rVV10, with a 22×22×12 mesh of k-points."}, "known_errors": ["This sort of step hasn't been checked against measurements on surfaces.", "A search with twice the effort and another seed led DFT to a form of one of the changed surfaces over 0.1 eV lower in 11 of 46 repeated cases (by up to 1.33 eV). Those repeats were made without any deeper search. On halides, slabs with 1.5 to 2.1 times the atoms changed 12 cases' energies by 0.076 eV on average (2.1% of their mean size), and by at most 0.22. VASP, on the same structures and where it found the same total moments, changed 26 cases' energies by 0.035 eV on average (1.3% of their mean size), and by at most 0.18. A finer k-mesh changed 24 cases' energies by 0.007 eV on average (0.2% of their mean size), and by at most 0.08.", "Molecules and crystals passed our check of the changes between like cases, against measured or tabulated enthalpies, which include the vibrations that these energies lack. r²SCAN+rVV10's mean errors, with their shares of the enthalpies' mean size, were 0.17 eV (5%) for 19 sublimations of halides, 0.10 eV (9%) for 13 gaseous dimers and adducts, 0.31 eV (33%) for 9 gas reactions that each exchange two to four F for Cl (half of it from InF₃ alone) and 0.33 eV (35%) for 4 reactions that form gaseous acetylacetonates. In the first two groups its values mostly lie above the enthalpies. On r²SCAN+rVV10's structures the four shares were 4, 8, 50 and 52% in HSE06-D3(BJ); 11, 10, 39 and 46% in rev-vdW-DF2; 43, 42, 41 and 53% in RPBE; 4, 5, 35 and 24% in ωB97M-V.", "No carbonyl was checked against measurements, and these methods may all bind CO far too strongly. The hybrids bind two CO to gaseous CoCl₂, NiCl₂ and CuCl 24 to 59% more weakly than r²SCAN+rVV10 does.", "Energies are electronic ones, extrapolated to no smearing, with no zero-point, thermal or entropy terms and no spin–orbit coupling. They hold for this slab and coverage, and the slab's size wasn't varied for this case.", "These are differences between minima. No barrier was calculated, nor any decomposition of the ligands, and each gas is the one written molecule, though some would condense or form larger ones."], "values": [{"quantity": "energy to take up the last ligand", "definition": "[the surface with 3 CO on its Co atom] + CO → [the surface with 4 CO on its Co atom]", "eV": {"r²SCAN+rVV10": -1.74, "rev-vdW-DF2": -1.43, "RPBE": -0.99}}, {"quantity": "energy for the atom to leave with its ligands", "definition": "[the surface with 4 CO on its Co atom] → [the surface without its Co atom] + Co(CO)₄", "eV": {"r²SCAN+rVV10": 3.78, "rev-vdW-DF2": 3.28, "RPBE": 1.27}, "agreement": "The 2 methods with dispersion agree on the sign, and span 0.50 eV, or 13% of r²SCAN+rVV10's value. RPBE, without dispersion, has the same sign as r²SCAN+rVV10."}, {"quantity": "energy of the whole removal from this site", "definition": "[the starting surface] + 4 CO → [the surface without its Co atom] + Co(CO)₄", "eV": {"r²SCAN+rVV10": -3.14, "rev-vdW-DF2": -3.37, "RPBE": -2.96}, "agreement": "The 2 methods with dispersion agree on the sign, and span 0.23 eV, or 7% of r²SCAN+rVV10's value. RPBE, without dispersion, has the same sign as r²SCAN+rVV10."}, {"quantity": "energy of the whole removal from the bulk crystal", "definition": "[one Co atom's share of the bulk crystal] + 4 CO → Co(CO)₄", "eV": {"r²SCAN+rVV10": -2.29, "rev-vdW-DF2": -2.3, "RPBE": -2.11}, "agreement": "The 2 methods with dispersion agree on the sign, and span 0.01 eV, or 0% of r²SCAN+rVV10's value. RPBE, without dispersion, has the same sign as r²SCAN+rVV10."}], "notes": ["In the search for the surface with 3 CO on its Co atom, DFT met a form 0.86 eV lower in which a ligand lay over 0.3 Å nearer to a terrace atom than to the reacting one. That form was passed over, so the state may be metastable.", "With 3 CO, a CO is bound side-on, by its O too.", "In the search for the surface with 4 CO on its Co atom, the learned potential met a form 0.51 eV below its own lowest, in which a ligand was no longer bonded to the reacting atom, and which DFT didn't calculate. That form was passed over, so the state may be metastable."], "states": {"about": "All of these are r²SCAN+rVV10's, unless a key names another method. An atom's number is its place in the cell, and a bonded neighbour is any atom within about 1.3 times the sum of the covalent radii. Atoms' moments are Hirshfeld's. Where a molecule has no bound empty level, its LUMO is a state of its box. A d band's centre is taken from 10 eV below the Fermi level to 5 eV above. The dipole is the whole cell's, and is positive where its positive end is on top. Numbers differ from state to state. Positions are those of the reacting atom, its ligands and their bonded neighbours, or of the atoms around a vacancy, with the vacuum along +z.", "each": [{"state": "the starting surface", "formula": "Co₇₆", "bonded_neighbours_Å": {"Co76": "Co69 2.24, Co68 2.25, Co64 2.25"}, "bonds_that_tie_it_to_the_surface_Å": {"Co76": [2.24, 2.25, 2.25]}, "bader_charges_e": {"Co76": 0.11}, "moments_muB": {"cell": 134.24, "Co76": 2.3}, "work_function_eV": 4.73, "d_band_centres_from_the_fermi_level_eV": {"Co76": -2.08}, "cell's_moment_by_method_muB": {"r²SCAN+rVV10": 134.2, "rev-vdW-DF2": 128.9, "RPBE": 128.9}, "dipole_e_Å": 0.25, "positions_Å": "Co64 9.86 4.18 9.93; Co68 8.59 6.41 9.95; Co69 11.16 6.42 9.93; Co76 9.89 5.67 11.62"}, {"state": "the surface with 3 CO on its Co atom", "formula": "Co₇₆C₃O₃", "other_starts_relaxed_by_dft_lie_higher_by_eV": [0.04], "bonded_neighbours_Å": {"Co76": "C81 1.86, C79 1.96, C77 1.96, O80 2.05, O78 2.05, Co65 2.38, Co69 2.41, Co64 2.41"}, "bonds_that_tie_it_to_the_surface_Å": {"Co76": [2.38, 2.41, 2.41]}, "ligands'_bonds_to_metal_atoms_Å": ["CO: C77–Co69 1.98, C77–Co70 1.86, C77–Co76 1.96, O78–Co76 2.05", "CO: C79–Co60 1.86, C79–Co64 1.99, C79–Co76 1.96, O80–Co76 2.05", "CO: C81–Co64 2.01, C81–Co68 1.99, C81–Co69 2.01, C81–Co76 1.86"], "rise_from_its_starting_place_Å": 0.33, "bader_charges_e": {"Co76": 0.7, "C77": 0.45, "C79": 0.45, "C81": 0.43, "sum over the ligands": -2.06}, "moments_muB": {"cell": 130.67, "Co76": 1.03, "C77": -0.09, "C79": -0.09, "C81": -0.1}, "work_function_eV": 5.4, "d_band_centres_from_the_fermi_level_eV": {"Co76": -1.47}, "dipole_e_Å": -0.24}, {"state": "the surface with 4 CO on its Co atom", "formula": "Co₇₆C₄O₄", "other_starts_relaxed_by_dft_lie_higher_by_eV": [0.0, 0.02], "bonded_neighbours_Å": {"Co76": "C77 1.75, C83 1.86, C81 1.87, C79 1.88, Co68 2.37, Co69 2.38, Co64 2.72, Co73 2.73"}, "bonds_that_tie_it_to_the_surface_Å": {"Co76": [2.37, 2.38, 2.72, 2.73]}, "ligands'_bonds_to_metal_atoms_Å": ["CO: C77–Co76 1.75", "CO: C79–Co69 2.13, C79–Co73 1.97, C79–Co74 2.18, C79–Co76 1.88", "CO: C81–Co64 1.98, C81–Co65 2.16, C81–Co69 2.13, C81–Co76 1.87", "CO: C83–Co68 1.90, C83–Co76 1.86"], "rise_from_its_starting_place_Å": 0.24, "bader_charges_e": {"Co76": 0.55, "C77": 1.04, "C79": 0.47, "C81": 0.45, "C83": 0.62, "sum over the ligands": -2.07}, "moments_muB": {"cell": 130.03, "Co76": 0.16, "C77": -0.01, "C79": -0.09, "C81": -0.08, "C83": -0.06}, "work_function_eV": 5.4, "d_band_centres_from_the_fermi_level_eV": {"Co76": -1.73}, "cell's_moment_by_method_muB": {"r²SCAN+rVV10": 130.0, "rev-vdW-DF2": 124.9, "RPBE": 125.4}, "dipole_e_Å": -0.24, "positions_Å": "Co64 9.82 4.33 10.12; Co65 12.37 4.21 10.09; Co67 6.07 6.42 10.14; Co68 8.52 6.42 9.86; Co69 11.17 6.39 9.93; Co73 9.84 8.47 10.08; Co74 12.37 8.58 10.00; Co76 9.79 6.41 11.86; C77 9.84 6.44 13.61; O78 9.88 6.46 14.75; C79 11.01 7.80 11.52; O80 11.94 8.35 12.08; C81 11.00 5.02 11.55; O82 11.91 4.44 12.12; C83 7.94 6.37 11.68; O84 6.85 6.34 12.18"}, {"state": "CO", "formula": "CO", "bader_charges_e": {"C1": 1.21}}, {"state": "the surface without its Co atom", "formula": "Co₇₅", "moments_muB": {"cell": 129.37}, "work_function_eV": 5.03, "dipole_e_Å": -0.01}, {"state": "Co(CO)₄", "formula": "CoC₄O₄", "bonded_neighbours_Å": {"Co1": "C8 1.79, C6 1.79, C2 1.79, C4 1.79"}, "bader_charges_e": {"Co1": 0.73, "C2": 0.99, "C4": 0.99, "C6": 0.99, "C8": 0.99}, "moments_muB": {"molecule": 1.0, "Co1": 0.71}, "homo_lumo_gap_eV": {"r²SCAN+rVV10": 1.26}, "positions_Å": "Co1 7.88 9.08 8.66; C2 7.50 7.35 8.92; O3 7.22 6.25 9.01; C4 6.94 9.91 9.94; O5 6.42 10.46 10.79; C6 9.66 9.07 8.55; O7 10.81 9.10 8.54; C8 7.42 9.98 7.18; O9 7.09 10.48 6.21"}]}, "run_times": ["r²SCAN+rVV10 relaxation in our DFT code, with the learned potential PET-OMat choosing the steps, 2 runs (75 to 76 atoms): 1,879 to 3,106 s each on 32 vCPUs (AMD EPYC, Intel Xeon).", "r²SCAN+rVV10 single point in our DFT code, with a search for lower electronic states, 8 runs (75 to 84 atoms): 471 to 1,612 s each on 32 vCPUs (AMD EPYC, Intel Xeon).", "rev-vdW-DF2 single point in our DFT code, with a search for lower electronic states, 4 runs (75 to 84 atoms): 167 to 254 s each on 32 vCPUs (AMD EPYC, Intel Xeon).", "RPBE single point in our DFT code, with a search for lower electronic states, 4 runs (75 to 84 atoms): 155 to 315 s each on 32 vCPUs (AMD EPYC, Intel Xeon).", "search for low forms with the learned potential PET-MAD and D3(BJ), 5 runs (75 to 84 atoms): 746 to 2,764 s each on 16 vCPUs (AMD EPYC, Intel Xeon).", "r²SCAN+rVV10 relaxation in our DFT code, with the learned potential PET-MAD choosing the steps, 6 runs (82 to 84 atoms): 1,219 to 2,846 s each on 32 vCPUs (AMD EPYC, Intel Xeon).", "anneals by molecular dynamics, and relaxations with a learned potential, and not DFT, 3 runs (75 to 84 atoms): 81 to 116 s each on one shared H100.", "search for a molecule's low forms with the learned potential OrbMol-v2, 2 runs (3 to 9 atoms): 7 to 30 s each on 8 vCPUs (AMD EPYC).", "r²SCAN+rVV10 relaxation of a molecule in our DFT code, with the learned potential OrbMol-v2 choosing the steps, 2 runs (2 to 9 atoms): 11 to 215 s each on 16 vCPUs (AMD EPYC).", "r²SCAN+rVV10 single point of a molecule in our DFT code, with a search for lower electronic states (2 atoms): 36 s on 8 vCPUs (AMD EPYC).", "rev-vdW-DF2 single point of a molecule in our DFT code, with a search for lower electronic states (2 atoms): 18 s on 8 vCPUs (AMD EPYC).", "RPBE single point of a molecule in our DFT code, with a search for lower electronic states (2 atoms): 11 s on 8 vCPUs (AMD EPYC).", "r²SCAN+rVV10 single point of a molecule in our DFT code, with a search for lower electronic states (9 atoms): 104 s on 16 vCPUs (AMD EPYC).", "rev-vdW-DF2 single point of a molecule in our DFT code, with a search for lower electronic states (9 atoms): 83 s on 16 vCPUs (AMD EPYC).", "RPBE single point of a molecule in our DFT code, with a search for lower electronic states (9 atoms): 59 s on 16 vCPUs (AMD EPYC).", "r²SCAN+rVV10 single point of the bulk crystal in our DFT code, with a search for lower electronic states (2 atoms): 6 s on 16 vCPUs (AMD EPYC).", "rev-vdW-DF2 single point of the bulk crystal in our DFT code, with a search for lower electronic states (2 atoms): 6 s on 16 vCPUs (AMD EPYC).", "RPBE single point of the bulk crystal in our DFT code, with a search for lower electronic states (2 atoms): 4 s on 16 vCPUs (AMD EPYC)."]}